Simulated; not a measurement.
{"material": "amorphous Zr₄₅Hf₃₄Y₂₁ oxynitride with 8% N", "nominal_atomic_percent": {"Hf": 12.05, "N": 5.17, "O": 59.4, "Y": 7.44, "Zr": 15.95}, "how_its_cells_were_made": "The learned potential PET-MAD-S 1.6 cooled 6 melts of about 100 atoms (starting temperature 4400 to 4500 K) at 96 to 290 K/ps, with its pressure corrected to DFT's, to 45% of their starting temperature, and then to 300 K in a few ps. VASP, in r²SCAN+rVV10 without spin, then relaxed each glass's atoms and volume at 0 K. Springs kept the hot anions from pairing. So fast a quench leaves more disorder than a real glass has, and the composition may really crystallise or unmix.", "cell": "Number 1 of 6. One cell's values scatter about the glass's.", "atoms_in_the_cell": {"Hf": 12, "N": 5, "O": 59, "Y": 7, "Zr": 16}, "structure": {"method": "A learned potential's quench, last relaxed in r²SCAN+rVV10 by our DFT code.", "cubic_cell_side_angstrom": 10.665, "positions_angstrom": {"Hf": [[6.42, 3.09, 8.53], [0.25, 2.37, 5.15], [6.85, 2.16, 0.81], [1.73, 10.61, 3.06], [6.76, 10.34, 8.92], [0.06, 8.54, 5.15], [10.24, 4.57, 10.26], [1.57, 5.7, 5.51], [6.43, 7.75, 2.89], [6.9, 5.08, 1.15], [0.85, 10.09, 0.15], [2.24, 3.32, 8.51]], "N": [[8.96, 9.11, 5.74], [10.22, 8.09, 3.07], [10.45, 0.13, 1.83], [5.86, 3.87, 10.46], [7.57, 1.54, 9.7]], "O": [[8.61, 3.6, 0.9], [10.35, 6.61, 5.75], [1.89, 4.94, 9.79], [5.51, 7.19, 7.08], [4.19, 6.14, 8.9], [7.81, 8.81, 1.67], [8.27, 4.98, 5.43], [2.39, 0.77, 1.13], [3.23, 2.96, 10.38], [10.29, 1.27, 6.72], [0.27, 0.32, 9.12], [3.31, 10.11, 6.67], [0.78, 5.5, 3.57], [0.93, 10.39, 4.91], [2.37, 4.85, 7.21], [5.24, 7.94, 4.63], [1.99, 7.67, 4.33], [10.46, 6.08, 8.59], [10.59, 6.16, 0.9], [6.02, 1.39, 5.02], [8.08, 5.97, 10.25], [6.41, 9.78, 6.98], [0.84, 8.83, 7.21], [4.42, 3.45, 7.73], [7.92, 1.11, 2.14], [1.99, 8.97, 1.81], [10.48, 8.47, 10.24], [1.09, 2.02, 3.26], [0.49, 3.27, 1.02], [9.24, 1.28, 4.27], [7.83, 2.45, 6.98], [6.54, 5.01, 7.86], [5.6, 6.73, 0.28], [0.12, 4.13, 6.08], [5.18, 9.39, 9.81], [3.39, 5.24, 4.82], [0.36, 2.99, 9.02], [8.79, 3.9, 8.8], [7.7, 8.46, 9.57], [5.4, 1.19, 8.36], [9.45, 3.69, 3.62], [5.59, 5.91, 2.62], [4.98, 8.96, 2.1], [6.49, 3.52, 2.6], [7.71, 7.12, 4.33], [8.22, 6.26, 2.15], [2.59, 9.35, 9.91], [3.85, 2.42, 3.16], [2.06, 2.0, 6.01], [2.63, 1.33, 8.34], [5.57, 4.19, 5.32], [3.49, 10.27, 3.99], [2.77, 6.82, 0.55], [8.6, 10.55, 8.06], [2.83, 7.1, 6.65], [3.24, 4.62, 1.88], [8.08, 7.03, 7.42], [5.28, 1.01, 1.0], [7.01, 9.71, 3.98]], "Y": [[9.51, 8.58, 8.12], [3.87, 0.68, 9.99], [7.95, 0.4, 5.94], [7.41, 3.14, 4.68], [4.26, 1.46, 6.39], [5.34, 0.37, 3.13], [1.94, 6.96, 8.74]], "Zr": [[1.25, 7.05, 2.27], [3.87, 5.03, 10.61], [4.61, 4.29, 3.5], [4.49, 5.34, 6.77], [9.09, 5.21, 7.23], [2.38, 2.78, 1.68], [6.41, 6.77, 8.93], [9.74, 2.25, 2.19], [4.04, 8.37, 0.5], [8.95, 7.54, 0.57], [3.52, 8.58, 5.38], [1.39, 0.18, 7.2], [8.91, 9.93, 3.01], [6.98, 8.1, 5.91], [9.34, 5.83, 3.89], [9.35, 1.81, 8.53]]}}, "density": {"method": "The volume that VASP's r²SCAN+rVV10 gave after the learned potential's quench.", "known_error": "It was 4% from the measured density (root mean square) in 45 oxide glasses and dense films.", "g_per_cm3": 7.17}, "thermal_conductivity": {"method": "Calculated by the harmonic theory of Allen and Feldman, in r²SCAN+rVV10 without spin, by our plane-wave PAW DFT code. That relaxed the cell's atoms again at its volume, to 0.003 eV/Å, and found its force constants by perturbation theory, at 500 eV and Γ. They were interpolated to 4×4×4 wavevectors, with the long-ranged forces of the Born charges. A mode's diffusivity sums its couplings to the others by the heat flux, and we gave that sum's delta function a Gaussian's standard deviation of 1.1 meV, which is four spacings of the lower half of the modes. The modes have Bose–Einstein statistics, and the structure is frozen at every temperature. Anharmonicity, the long free paths of sound waves, any electrons' heat and a film's interfaces are left out.", "known_error": "It usually reads low, and it failed its check on films. For about 55 bulk oxide glasses at room temperature, it gave a median 0.8 of the measured value, and 0.65 to 1.1 for eight in ten. About a quarter of those were measured as diffusivities, which we multiplied by our own heat capacities. For 19 oxide and nitride films the median was 0.8 too, but that range was 0.5 to 1.6, and it predicted the changes between one laboratory's films no better than assuming none. In–Zn and In–Ga–Zn oxides read 0.45 to 0.75, and no oxide of Hf or Zr could be checked. Other temperatures are nearly unchecked, and the cold values can be much lower still, as Si₃N₄'s was at 100 K.", "at_300_k_w_per_m_k": 0.983, "along_x_y_and_z_at_300_k_w_per_m_k": [0.998, 0.991, 0.959], "by_temperature_w_per_m_k": {"100 K": 0.472, "150 K": 0.669, "200 K": 0.812, "250 K": 0.912, "300 K": 0.983, "400 K": 1.07, "500 K": 1.12, "600 K": 1.14}}, "dielectric_response": {"method": "Perturbation theory in r²SCAN+rVV10 by our DFT code, on a shifted 2×2×2 mesh, with the ions' part from the harmonic modes at Γ. One soft mode can dominate that part in a cell.", "known_error": "These weren't themselves checked against measurements. In 356 oxide cells both constants were a median 2% above those of a method in VASP, whose static constant erred by about 25% against measured oxides. That one was 1.6 to 1.8 times too high for five of nine films with much La or Zr, and only 0.4 to 0.6 of the four highest measured constants, those of Nb₂O₅, SrTa₂O₆, LaLuO₃ and a bismuth borate.", "electronic_dielectric_constant": 4.95, "static_dielectric_constant": 27.0, "mean_born_charges_e": {"Hf": 4.97, "N": -3.16, "O": -2.61, "Y": 4.02, "Zr": 5.13}}, "notes_on_the_results": {"remarks": ["1 of the 6 melts showed Bragg peaks at first, and ended amorphous only when cooled again, faster."]}, "run_times": ["r²SCAN+rVV10 relaxation, perturbation theory with a field and Allen–Feldman sums in our DFT code (99 atoms): 604 s on 16 vCPUs (AMD EPYC)."]}